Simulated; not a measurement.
{"formula": "Ag3Bi3SnSe8", "space_group": "R-3m", "property": "orbital make-up of the electronic states", "method": {"name": "r²SCAN+rVV10, with Löwdin's projections of the states", "program": "our DFT code", "known_error": "In our tests on 61 crystals, our DFT code and VASP agreed within 0.05 eV on a centre and 1 point on a share nine times in ten, but another choice of orbitals often changes a share by 10 to 60% of itself, and typically moves a centre by 0.1 eV, or by 0.3 for an early metal's d and 0.7 for a metal's p."}, "notes": ["Our DFT code projects the states on free atoms' orbitals, made orthogonal by Löwdin's method, and our own script averages over energy, so counts and shares are approximate.", "A shell's centre is the mean energy of the middle 80% of its filled states, over all its element's atoms, and its marks are the means around their 10% and 90% points. Its count includes its share of the bonds, so a formally empty shell has one too.", "Energies are from the Fermi level, and states are counted down to −12 eV, or −17 for Bi 6s, Bi 6p, Sn 5s, Sn 5p and Se 4p. A shell may have gaps between its marks, so its centre is a mean and needn't be a level. Weight in a distant band can pull a mark far out, and the centre too.", "Densities of states are of both spins, and are converged to about 5%, except beside narrow peaks and in dips. Those at the Fermi level are averaged over about 0.1 eV, so beside a steep edge they take in its tail.", "The rest of the states lies in shells that aren't named, such as most elements' outer s, or in no orbital, as between the atoms. Most metals' empty p shells aren't projected on, so their neighbours' counts and shares take in part of that weight.", "These states are calculated without spin–orbit coupling, which would split Bi 6p, Se 4p and Sn 5p.", "The remaining notes are on the crystal's structure and ground state.", "r²SCAN+rVV10 puts Cu's and Ag's filled d levels too high, so such a compound's gap is typically 0.6 to 1.1 eV too narrow, and can close."], "values": {"filled_shells": {"Ag 4d": {"electrons_per_atom": 9.8, "centre_eV": -3.86, "lower_mark_eV": -4.8, "upper_mark_eV": -2.3}, "Bi 6s": {"electrons_per_atom": 2.0, "centre_eV": -10.77, "lower_mark_eV": -14.2, "upper_mark_eV": -4.2}, "Bi 6p": {"electrons_per_atom": 2.3, "centre_eV": null, "lower_mark_eV": null, "upper_mark_eV": -1.6}, "Sn 5s": {"electrons_per_atom": 1.3, "centre_eV": -8.18, "lower_mark_eV": -13.8, "upper_mark_eV": -6.6}, "Sn 5p": {"electrons_per_atom": 2.1, "centre_eV": null, "lower_mark_eV": null, "upper_mark_eV": -2.6}, "Se 4p": {"electrons_per_atom": 4.6, "centre_eV": -3.08, "lower_mark_eV": -5.7, "upper_mark_eV": -1.0}}, "states_at_the_fermi_level_per_eV_per_atom": 0.015, "mean_states_per_eV_per_atom_in_ranges_from_the_fermi_level": {"−1.5 to 0 eV": 0.43, "−0.3 to 0 eV": 0.099, "0 to 0.3 eV": 0.018, "0 to 1.5 eV": 0.2}, "shares_at_the_fermi_level_percent": {"Se 4p": 66, "Ag 4d": 12, "Sn 5s": 10, "Bi 6s": 6, "Bi 6p": 1, "the rest": 4}, "states_at_the_fermi_level_per_eV_per_atom_of_its_element": {"Ag 4d": 0.009, "Bi 6s": 0.004, "Bi 6p": 0.001, "Sn 5s": 0.023, "Sn 5p": 0.001, "Se 4p": 0.019}}, "structure": {"cell": {"a": 8.208, "c": 19.684}, "sites": [["Ag", "9d", 0.5, 0, 0.5], ["Bi", "9e", 0.5, 0, 0], ["Sn", "3a", 0, 0, 0], ["Se", "6c", 0, 0, 0.2458], ["Se", "18h", 0.1549, 0.8451, 0.0832]], "relaxed_in": "r²SCAN+rVV10", "starting_structure": "a calculated one from the Alexandria database"}, "ground_state": {"method": "r²SCAN+rVV10", "program": "our DFT code", "energy_above_hull_meV_per_atom": 5, "magnetic_order": "none"}, "notes_on_the_results": {"notes": ["Part of Bi 6p lies far down, among the s bands, which pull its lower mark down to −11.2 eV, and can pull its centre too, which comes out at −4.34 eV, so neither is given as a value.", "Part of Sn 5p lies far down, among the s bands, which pull its lower mark down to −13.7 eV, and can pull its centre too, which comes out at −5.94 eV, so neither is given as a value.", "Within 1.5 eV of the Fermi level the density of states, per eV and atom and averaged over about 0.1 eV, is highest (0.69) at the lower end of that range. Within 1.5 eV of the Fermi level it is lowest (0.009) at +0.05 eV."]}, "run_times": {"this_property": ["Our DFT code, r²SCAN+rVV10 single point with density of states (15 atoms, 6×6×6 k-mesh, 10×10×10 k-mesh for the density of states): 53 s on 16 vCPUs (AMD EPYC)."]}}